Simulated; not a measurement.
{"material": "amorphous Al₁O₁.₀₉N₀.₂₇ on 4H-SiC", "family": "amorphous insulators on GaN and silicon carbide", "design": {"channel": "4H-SiC", "host": "Al", "guest": "Al", "share": 0.4, "nitrogen": 0.2}, "what": "one cell of amorphous Al₁O₁.₀₉N₀.₂₇", "formula": "Al55N15O60", "method": "Quenched from the melt with the learned potential PET-MAD, which also gave the vibrations, and relaxed with its cell in r²SCAN (our DFT code). The gap with vibrations is from one snapshot, so its difference from the gap at rest is noisy. A gap is at Γ. It passes over one filled level for every 20 anions, and up to as many empty ones that are spread over fewer than ten atoms. Our DFT code is version 0.2.0, and VASP is version 6.6.1, in our patched build r10. PET-MAD gives forces in two ways, as the gradient of its energy and by a quicker direct prediction, which needn't agree with it. This cell was quenched with the gradient, and the glasses in the method's own check against measurements with the direct forces. The optical permittivity is from r²SCAN in VASP.", "check_against_measurements": {"summary": "Barriers for holes were compared with 18 photoemission values from three groups, mostly of simple oxides on GaN. A change of insulator within one group's values was 0.63 eV off, against 1.03 eV for predicting no change, but among the metal oxides alone it was hardly better than predicting no change. Barriers for electrons failed the same check (1.6 eV off, no better than no change), and oxynitrides, the interface's own dipole and the other properties are unchecked.", "properties": {"barrier for holes": {"bar": "missed, with an error in a change of 0.63 eV, where 0.5 was allowed and predicting no change gives 1.03", "least_change_taken_as_resolved": "0.65 eV"}}, "failed": {"barrier for electrons": "an error in a change of 1.63 eV, against a bar of 0.50 and 1.60 for predicting no change"}}, "known_limit": "Against 12 measured cases on GaN and SiC, ten of this method's conduction edges were within about 0.8 eV, as often high as low. MgO's was about 3 eV too low, and that of an oxide of Al and Ti 1.5 eV too high. So a change in the barrier for electrons between insulators was no better than predicting none.", "caveats": ["By our own rule, a cell is partly crystallised if its cations' strongest Bragg peak is over half a perfect crystal's. Glassy ones have 0.15 to 0.4 of it, and some lie between.", "The hybrid's gaps of these glasses can miss those of real films by about 2 eV either way. Silica's is 9.9 eV against a measured 8.9 (Afanas'ev and Stesmans, 2000), and MgO's barriers on GaN are 2.3 eV for holes and 0.1 for electrons, against a measured 1.2 and 2.8 (Supardan and colleagues, 2019)."], "quench_ps": 13.8, "partly_crystallised": false, "density_g_cm3": 2.99, "optical_permittivity_zz": 3.046, "gap_ev": {"r2scan": 3.671, "hse06": 4.638, "dielectric_dependent_pbe0": 6.072, "dielectric_dependent_pbe0_with_vibrations": 5.818}, "cations": {"Al": {"anions_around": 4.291, "median_bond_angstrom": 1.821}}, "largest_force_left_ev_angstrom": 0.034, "structure_from_learned_potential": {"lattice_angstrom": [[11.389, 0.0, 0.0], [0.0, 11.389, 0.0], [0.0, 0.0, 11.389]], "sites_fractional": [["O", 0.309, 0.947, 0.1638], ["Al", 0.7499, 0.1384, 0.4513], ["Al", 0.3302, 0.3507, 0.7498], ["Al", 0.1475, 0.7812, 0.9386], ["N", 0.372, 0.3887, 0.5968], ["O", 0.2783, 0.1695, 0.003], ["O", 0.8939, 0.1083, 0.38], ["O", 0.464, 0.5888, 0.9322], ["Al", 0.2037, 0.0529, 0.9181], ["O", 0.0883, 0.519, 0.1943], ["Al", 0.0986, 0.37, 0.2954], ["O", 0.0982, 0.3971, 0.9516], ["O", 0.9627, 0.5362, 0.8561], ["Al", 0.9598, 0.1717, 0.8523], ["N", 0.123, 0.5085, 0.6576], ["N", 0.8806, 0.0401, 0.8232], ["O", 0.3851, 0.7909, 0.4178], ["Al", 0.2182, 0.6471, 0.6417], ["Al", 0.7508, 0.1949, 0.993], ["O", 0.2999, 0.7802, 0.9557], ["O", 0.4744, 0.9809, 0.328], ["O", 0.4411, 0.1893, 0.1864], ["Al", 0.7601, 0.5107, 0.64], ["O", 0.1454, 0.7061, 0.3118], ["O", 0.8888, 0.8759, 0.059], ["Al", 0.2415, 0.2104, 0.4081], ["N", 0.8521, 0.4149, 0.531], ["O", 0.5532, 0.7932, 0.5709], ["Al", 0.1203, 0.5011, 0.8237], ["Al", 0.6863, 0.8713, 0.5552], ["Al", 0.0203, 0.4315, 0.0835], ["Al", 0.1287, 0.9261, 0.5323], ["O", 0.7221, 0.6842, 0.0755], ["O", 0.4986, 0.8349, 0.828], ["Al", 0.535, 0.9212, 0.9558], ["O", 0.794, 0.9213, 0.27], ["Al", 0.5178, 0.4609, 0.5554], ["Al", 0.0236, 0.6104, 0.3373], ["N", 0.4475, 0.3138, 0.8741], ["Al", 0.1189, 0.2038, 0.6384], ["O", 0.2401, 0.2249, 0.7315], ["O", 0.3244, 0.6758, 0.1672], ["Al", 0.3469, 0.8079, 0.1026], ["Al", 0.9846, 0.8001, 0.162], ["Al", 0.9316, 0.966, 0.3356], ["O", 0.1775, 0.7826, 0.5676], ["O", 0.1429, 0.2837, 0.5118], ["Al", 0.5993, 0.242, 0.2212], ["O", 0.9674, 0.8144, 0.683], ["Al", 0.6302, 0.9344, 0.3191], ["O", 0.0924, 0.7213, 0.0736], ["O", 0.146, 0.0526, 0.6159], ["O", 0.8473, 0.7625, 0.854], ["Al", 0.4513, 0.2426, 0.5521], ["O", 0.1141, 0.6835, 0.8222], ["Al", 0.153, 0.2585, 0.0182], ["Al", 0.4554, 0.0301, 0.1773], ["Al", 0.3743, 0.9686, 0.447], ["Al", 0.3192, 0.0758, 0.6707], ["Al", 0.182, 0.6422, 0.1756], ["O", 0.865, 0.2785, 0.9254], ["Al", 0.5797, 0.5054, 0.2963], ["O", 0.4755, 0.0532, 0.0091], ["O", 0.0886, 0.3062, 0.1482], ["O", 0.8802, 0.6052, 0.659], ["O", 0.1787, 0.1363, 0.292], ["O", 0.7743, 0.1712, 0.6083], ["O", 0.5813, 0.3194, 0.5256], ["O", 0.6715, 0.1566, 0.8468], ["Al", 0.7803, 0.7931, 0.985], ["Al", 0.4005, 0.4543, 0.9493], ["O", 0.7307, 0.9318, 0.6908], ["N", 0.7424, 0.5253, 0.3041], ["O", 0.4992, 0.8232, 0.0772], ["O", 0.2772, 0.4678, 0.8434], ["Al", 0.3749, 0.3418, 0.2305], ["O", 0.9929, 0.654, 0.4799], ["O", 0.3628, 0.3727, 0.0783], ["O", 0.5371, 0.5683, 0.1679], ["O", 0.4763, 0.1526, 0.6839], ["N", 0.9052, 0.683, 0.2442], ["N", 0.2608, 0.3614, 0.3393], ["N", 0.7244, 0.2439, 0.3261], ["O", 0.5197, 0.365, 0.2796], ["O", 0.7878, 0.4002, 0.7559], ["Al", 0.9251, 0.7749, 0.5382], ["O", 0.221, 0.931, 0.4022], ["Al", 0.2452, 0.7334, 0.4294], ["N", 0.7792, 0.7678, 0.4887], ["Al", 0.5181, 0.7185, 0.4309], ["Al", 0.8081, 0.5766, 0.1609], ["O", 0.2691, 0.5939, 0.4983], ["O", 0.6307, 0.2539, 0.0684], ["Al", 0.754, 0.0798, 0.7363], ["O", 0.3503, 0.7028, 0.7176], ["O", 0.0682, 0.4746, 0.4124], ["O", 0.2953, 0.0091, 0.8088], ["O", 0.6879, 0.9173, 0.9893], ["O", 0.5175, 0.5617, 0.4297], ["Al", 0.8538, 0.303, 0.6451], ["Al", 0.9904, 0.5165, 0.5565], ["Al", 0.5797, 0.7093, 0.1541], ["O", 0.871, 0.4748, 0.0559], ["Al", 0.869, 0.8949, 0.7678], ["O", 0.9856, 0.2453, 0.7122], ["Al", 0.4426, 0.8253, 0.6758], ["Al", 0.956, 0.6735, 0.7749], ["Al", 0.1852, 0.9902, 0.259], ["N", 0.3523, 0.1324, 0.4917], ["N", 0.6162, 0.7669, 0.305], ["N", 0.0681, 0.1383, 0.9582], ["Al", 0.8656, 0.1984, 0.2505], ["Al", 0.2317, 0.4368, 0.5036], ["O", 0.6725, 0.0009, 0.4607], ["N", 0.0374, 0.9478, 0.2089], ["Al", 0.9926, 0.0171, 0.0493], ["N", 0.849, 0.1138, 0.1042], ["Al", 0.7662, 0.7009, 0.3473], ["Al", 0.7592, 0.9818, 0.127], ["Al", 0.4265, 0.2173, 0.0191], ["O", 0.9889, 0.9026, 0.4657], ["Al", 0.5435, 0.2222, 0.798], ["Al", 0.861, 0.4291, 0.893], ["O", 0.3764, 0.9407, 0.6041], ["O", 0.6143, 0.5375, 0.6438], ["Al", 0.4049, 0.7066, 0.8651], ["Al", 0.8061, 0.39, 0.3741], ["O", 0.1094, 0.9271, 0.9615], ["O", 0.6213, 0.0306, 0.1895], ["O", 0.9335, 0.3368, 0.2886]]}, "structure_after_r2scan": {"lattice_angstrom": [[11.627, 0.018, -0.004], [0.018, 11.258, -0.164], [-0.004, -0.164, 11.262]], "sites_fractional": [["O", 0.3055, 0.9484, 0.1635], ["Al", 0.7477, 0.1431, 0.452], ["Al", 0.3328, 0.3542, 0.7559], ["Al", 0.1512, 0.779, 0.9364], ["N", 0.3777, 0.3906, 0.6032], ["O", 0.2739, 0.1669, 0.0016], ["O", 0.8906, 0.1095, 0.3812], ["O", 0.4675, 0.5911, 0.9315], ["Al", 0.1991, 0.0469, 0.9171], ["O", 0.0874, 0.5191, 0.1934], ["Al", 0.1041, 0.3654, 0.2958], ["O", 0.0923, 0.3939, 0.9486], ["O", 0.9689, 0.5422, 0.8572], ["Al", 0.9605, 0.1703, 0.8503], ["N", 0.1265, 0.5045, 0.6551], ["N", 0.8748, 0.0418, 0.826], ["O", 0.3833, 0.7872, 0.4135], ["Al", 0.2133, 0.6515, 0.6461], ["Al", 0.7559, 0.1982, 0.9914], ["O", 0.3004, 0.7791, 0.9537], ["O", 0.4731, 0.9778, 0.3245], ["O", 0.4388, 0.1904, 0.1843], ["Al", 0.7661, 0.5113, 0.639], ["O", 0.1456, 0.705, 0.3122], ["O", 0.8885, 0.8713, 0.055], ["Al", 0.2437, 0.2114, 0.4103], ["N", 0.8561, 0.4125, 0.5275], ["O", 0.5523, 0.7943, 0.5682], ["Al", 0.1214, 0.5, 0.8235], ["Al", 0.6831, 0.8729, 0.5544], ["Al", 0.0178, 0.4251, 0.0873], ["Al", 0.1281, 0.928, 0.53], ["O", 0.7198, 0.68, 0.0751], ["O", 0.4973, 0.8336, 0.8271], ["Al", 0.5355, 0.919, 0.957], ["O", 0.7899, 0.9237, 0.2676], ["Al", 0.5226, 0.4586, 0.5589], ["Al", 0.0241, 0.6095, 0.3349], ["N", 0.4456, 0.3156, 0.881], ["Al", 0.1226, 0.2083, 0.642], ["O", 0.2418, 0.2289, 0.7359], ["O", 0.3206, 0.6714, 0.161], ["Al", 0.3465, 0.8061, 0.1029], ["Al", 0.9839, 0.7973, 0.1565], ["Al", 0.9278, 0.9646, 0.3354], ["O", 0.1768, 0.786, 0.5688], ["O", 0.1485, 0.2864, 0.5157], ["Al", 0.6036, 0.2359, 0.2204], ["O", 0.9649, 0.818, 0.6859], ["Al", 0.628, 0.9375, 0.3184], ["O", 0.0938, 0.7177, 0.0694], ["O", 0.1492, 0.0555, 0.6165], ["O", 0.8405, 0.7589, 0.85], ["Al", 0.451, 0.2393, 0.5564], ["O", 0.1179, 0.6864, 0.8123], ["Al", 0.1517, 0.2573, 0.0122], ["Al", 0.4528, 0.0305, 0.1759], ["Al", 0.3725, 0.966, 0.4436], ["Al", 0.3169, 0.0752, 0.6726], ["Al", 0.1809, 0.6403, 0.1733], ["O", 0.8679, 0.2795, 0.9237], ["Al", 0.5825, 0.503, 0.2952], ["O", 0.4739, 0.0529, 0.0083], ["O", 0.0955, 0.3042, 0.147], ["O", 0.8863, 0.6035, 0.6568], ["O", 0.1702, 0.1377, 0.2983], ["O", 0.7783, 0.1722, 0.6097], ["O", 0.5807, 0.3112, 0.5315], ["O", 0.6705, 0.162, 0.8464], ["Al", 0.7781, 0.7889, 0.9853], ["Al", 0.401, 0.4593, 0.9599], ["O", 0.7258, 0.9334, 0.6929], ["N", 0.7421, 0.5273, 0.3016], ["O", 0.4969, 0.8237, 0.0808], ["O", 0.2757, 0.4723, 0.853], ["Al", 0.379, 0.3433, 0.2367], ["O", 0.9946, 0.6557, 0.48], ["O", 0.3594, 0.3758, 0.085], ["O", 0.5329, 0.5664, 0.1695], ["O", 0.4707, 0.1498, 0.6892], ["N", 0.9053, 0.6837, 0.243], ["N", 0.2635, 0.3624, 0.3438], ["N", 0.7272, 0.2466, 0.3264], ["O", 0.5233, 0.3613, 0.2826], ["O", 0.7966, 0.4042, 0.7554], ["Al", 0.9256, 0.7787, 0.5379], ["O", 0.2206, 0.9296, 0.4003], ["Al", 0.2451, 0.7318, 0.4302], ["N", 0.782, 0.7719, 0.4898], ["Al", 0.5156, 0.7176, 0.4276], ["Al", 0.809, 0.5756, 0.1592], ["O", 0.2668, 0.5941, 0.5004], ["O", 0.6429, 0.2592, 0.0723], ["Al", 0.7533, 0.0834, 0.7365], ["O", 0.3503, 0.7029, 0.7144], ["O", 0.0638, 0.4724, 0.4087], ["O", 0.291, 0.004, 0.8073], ["O", 0.6851, 0.9136, 0.9932], ["O", 0.5203, 0.5597, 0.4316], ["Al", 0.8597, 0.3033, 0.6437], ["Al", 0.9933, 0.5153, 0.5534], ["Al", 0.5793, 0.7066, 0.1523], ["O", 0.8748, 0.4754, 0.0538], ["Al", 0.8603, 0.8939, 0.7693], ["O", 0.9882, 0.2451, 0.7115], ["Al", 0.4412, 0.8258, 0.6737], ["Al", 0.9576, 0.6764, 0.7739], ["Al", 0.1801, 0.9902, 0.2588], ["N", 0.3525, 0.1314, 0.4903], ["N", 0.6164, 0.7677, 0.3057], ["N", 0.0667, 0.135, 0.9554], ["Al", 0.8647, 0.1971, 0.2495], ["Al", 0.2365, 0.4365, 0.513], ["O", 0.6691, 0.0049, 0.4616], ["N", 0.034, 0.9472, 0.2081], ["Al", 0.9896, 0.0155, 0.047], ["N", 0.8503, 0.1128, 0.1013], ["Al", 0.7654, 0.7029, 0.3469], ["Al", 0.7565, 0.9856, 0.1268], ["Al", 0.4152, 0.2181, 0.0199], ["O", 0.9899, 0.905, 0.4653], ["Al", 0.5404, 0.2211, 0.8036], ["Al", 0.8704, 0.4317, 0.8918], ["O", 0.376, 0.9401, 0.6013], ["O", 0.6228, 0.5368, 0.6436], ["Al", 0.405, 0.7052, 0.8619], ["Al", 0.8091, 0.392, 0.3693], ["O", 0.1073, 0.9233, 0.961], ["O", 0.6207, 0.0417, 0.1931], ["O", 0.9328, 0.3384, 0.2773]]}, "run_times": ["r²SCAN and HSE06 on the channel's crystal in our DFT code (8 atoms): 8 s on 16 vCPUs (Intel Xeon).", "melt and quench of the insulator on the channel with PET-MAD, 10 runs (297 atoms): 1,316 to 2,734 s each on 16 vCPUs (AMD EPYC).", "r²SCAN relaxation of the stack in our DFT code, 10 runs (393 atoms): 137 to 563 s each on 16 vCPUs (AMD EPYC, Intel Xeon).", "melt, quench and vibrations of the glass with PET-MAD, on its energy's gradient, 6 runs (130 atoms): 3,386 to 4,934 s each on 4 vCPUs (Intel Xeon).", "r²SCAN relaxation of the glass in our DFT code, 6 runs (130 atoms): 61 to 313 s each on 16 vCPUs (AMD EPYC, Intel Xeon).", "levels of the glass in our DFT code, once with HSE06 and twice with dielectric-dependent PBE0, 6 runs (130 atoms): 132 to 241 s each on 16 vCPUs (AMD EPYC)."]}